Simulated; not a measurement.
{"formula": "CaCu2F6", "space_group": "I4/mmm", "property": "electric field gradients and quadrupole couplings", "method": {"name": "r²SCAN+U (U = 3 eV on Cu)", "program": "dft", "known_error": "In our tests on 74 crystals, none a known magnet or with a U, 83 quadrupole couplings lay typically 10% from the measured ones, but small ones can be far off, and in four salts with nearly degenerate d orbitals Fe's Mössbauer splittings were mostly 1.6 to 3 times too large."}, "notes": ["The gradients are for atoms at rest. Vzz is the tensor's principal value of largest size. A coupling is the size of eQVzz/h, for the isotope's tabulated quadrupole moment Q (Stone, IAEA, INDC(NDS)-0833, 2021). A site's number counts its element's sites in the structure's order.", "The gradients are those of the magnetic state, whose order, uneven filling of the orbitals or slight distortion can give a site a gradient or an asymmetry that the structure's symmetry forbids. Where it makes a site's atoms differ, the largest is given. An NQR line leaves out the hyperfine field of that order, which would split it.", "The remaining notes are on the crystal's structure and ground state.", "In our tests on five chlorides and bromides, the gap in r²SCAN with a U was up to 1.5 eV too narrow. We have tested no fluoride, whose gap may be several eV too narrow.", "r²SCAN+U can choose the wrong magnetic order, or give one to a crystal that really has none."], "caution": "The crystal's structure or ground state is in some doubt; see the notes after the results.", "structure": {"cell": {"a": 4.222, "c": 12.369}, "sites": [["Ca", "2a", 0, 0, 0], ["Cu", "4d", 0, 0.5, 0.25], ["F", "4e", 0, 0, 0.2412], ["F", "8g", 0, 0.5, 0.1011]], "relaxed_in": "r²SCAN+U (U = 3 eV on Cu)", "starting_structure": "a calculated one from the Alexandria database"}, "values": {"sites": {"Ca": {"Vzz_1e21_V_per_m2": 1.46, "asymmetry": 0.01, "isotope": "43Ca", "quadrupole_coupling_size_MHz": 1.44, "highest_NQR_line_MHz": 0.308}, "Cu": {"Vzz_1e21_V_per_m2": 21.2, "asymmetry": 0.01, "Vzz_axis": "along c (towards a neighbouring F)", "isotope": "63Cu", "quadrupole_coupling_size_MHz": 113, "highest_NQR_line_MHz": 56.4}, "F1": {"Vzz_1e21_V_per_m2": -9.19, "asymmetry": 0.02}, "F2": {"Vzz_1e21_V_per_m2": 9.39, "asymmetry": 0.52}}}, "ground_state": {"method": "r²SCAN+U", "program": "dft", "energy_above_hull_meV_per_atom": 77, "magnetic_order": "antiferromagnetic"}, "notes_on_the_results": {"notes": ["By Löwdin's projections, Cu's d orbitals hold 9.18 electrons, and dxy + dx²−y² − (dxz + dyz)/2 − dz² is +0.79, with z along the axis of Vzz. These counts move charge from anions to cations, so they compare only between sites with like neighbours, and to about 0.03 electron. A positive imbalance makes Vzz more positive, but uneven p orbitals, which aren't counted, often outweigh it.", "The remaining notes are on the crystal's structure and ground state.", "Another structure of this formula, one from Alexandria in space group C2/m, lies 32 meV per atom below the crystal.", "The electrons with a U may settle in several states, and this is the lowest that a search found in this cell."]}, "run_times": {"this_property": ["r²SCAN+U single point with electric field gradients (18 atoms, 200 k-points, spin-polarised): 15 s on 16 vCPUs (AMD EPYC).", "r²SCAN+U single point (18 atoms, 200 k-points, spin-polarised): 21 s on 16 vCPUs (AMD EPYC).", "Together these used 9.6 vCPU-minutes."]}}